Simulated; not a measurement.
{"formula": "Ag2S", "space_group": "Cmcm", "property": "refractive index and optical absorption", "method": {"name": "r²SCAN by independent particles, moved to HSE06's gap, without excitons, local fields, phonons or spin–orbit coupling", "program": "dft", "known_error": "In our tests on 54 crystals with direct gaps over 1.2 eV, it missed the refractive index measured below the gap by 3% on average, while Abbe numbers were about a quarter too high, and absorption near the edge was often only half the measured."}, "notes": ["The onsets share the error of HSE06's gap. In our tests on 80 compounds of Cu or Ag, HSE06 missed the measured gap by 0.35 eV on average, and was usually too narrow.", "Coordinates of k are in the reciprocal axes of the conventional cell.", "The remaining notes are on the crystal's structure and ground state.", "r²SCAN puts Cu's and Ag's filled d levels too high, so such a compound's gap is typically 0.6 to 1.1 eV too narrow, and can close."], "caution": "The crystal's structure or ground state is in some doubt; see the notes after the results.", "values": {"refractive_index_at_long_wavelengths": 2.77, "electronic_permittivity": 7.65, "refractive_index_at_589_nm": 3.11, "refractive_index_at_589_nm_by_polarisation": {"along a": 3.29, "along b": 3.13, "along c": 2.89}, "birefringence_at_long_wavelengths": 0.221, "birefringence_at_589_nm": 0.401, "abbe_number": null, "onset_of_direct_absorption_at_1_per_μm_eV": 2.27, "onset_above_band_gap_eV": 0.17, "onset_of_direct_absorption_at_10_per_μm_eV": 2.81, "direct_absorption_at_589_nm_per_μm": 0, "efficiency_of_an_ideal_solar_cell_0.5_μm_thick_by_direct_absorption_percent": 14.3}, "measured": ["Measured on Ag2S (P21/c): refractive index 3.55 (at 589 nm, only one index listed).", "Measured on Ag2S (P21/c): refractive index 3.55 (at 589 nm)."], "structure": {"cell": {"a": 4.76, "b": 6.963, "c": 7.378}, "sites": [["Ag", "4a", 0, 0, 0], ["Ag", "4c", 0, 0.387, 0.25], ["S", "4c", 0, 0.775, 0.25]], "relaxed_in": "r²SCAN", "starting_structure": "a calculated one from the Materials Project"}, "ground_state": {"method": "r²SCAN", "program": "dft", "energy_above_hull_meV_per_atom": 0, "magnetic_order": "none"}, "notes_on_the_results": {"notes": ["Every transition is moved up by 0.64 eV, which makes the least direct gap 2.25 eV, as in HSE06. The band gap in HSE06 is 2.09 eV, and without phonons nothing is absorbed between the two.", "The transition across r²SCAN's least direct gap, at a point near k = (0, 0.08, 0), is allowed: its Kane energy 2|p|²/m is 1.43 eV, as a mean over polarisations (4.3 along a, 0.00 along b and 0.00 along c).", "Some polarisation reaches 1 per μm at 2.25 eV, and at 2.63 eV all of them do, a spread of 0.38 eV. By axis, it is first reached at 2.25 eV along a, 2.55 eV along b and 2.63 eV along c.", "Up to 9 eV, the mean ε₂, smoothed by 0.1 eV, has peaks of 11 at 3.8 eV and 8.6 at 5.7 eV.", "The mean index rises by 0.3971 from 656 to 486 nm, for an Abbe number of 5.3, which doesn't count, since the crystal absorbs at or near those wavelengths.", "Sunlight (AM1.5G) offers 12.6 mA/cm² above the band gap of 2.09 eV, of which a film 500 nm thick on a mirror, with no reflection at its front, absorbs 8.7 by direct transitions. With only the radiative loss of a perfect absorber with that gap, a film's efficiency would be 14.3%.", "The remaining notes are on the crystal's structure and ground state.", "The crystal's relaxation began in space group C2/m with 6 atoms in the primitive cell, and ended within 0.03 Å of the higher symmetry of space group Cmcm.", "Only estimates put some other structures of this formula higher, so one may still be lower. They rest partly on a stored DFT result in the DFT code's r²SCAN+rVV10, shifted by a fit to the scale of the DFT code's r²SCAN, and partly on a structure that a learned potential relaxed, and DFT didn't."]}, "run_times": {"this_property": ["HSE06 single point with band energies (6 atoms, 147 k-points, bands at 8 k-points): 11 s on 16 vCPUs (AMD EPYC).", "r²SCAN single point with independent-particle optics (6 atoms, 128 k-points, 32-point k-mesh for the optics, 69 bands, k·p interpolation between the k-points): 33 s on 4 vCPUs (Intel Xeon).", "r²SCAN single point with independent-particle optics (6 atoms, 128 k-points, 1 k-point for the optics, 11 empty bands): 10 s on 4 vCPUs (Intel Xeon).", "Together these used 5.8 vCPU-minutes."]}}